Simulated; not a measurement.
{"formula": "La2Mg2Zn15", "space_group": "R-3m", "property": "orbital make-up of the electronic states", "method": {"name": "r²SCAN, with Löwdin's projections of the states", "program": "our DFT code", "known_error": "In our tests on 61 crystals, our DFT code and VASP agreed within 0.05 eV on a centre and 1 point on a share nine times in ten, but another choice of orbitals often changes a share by 10 to 60% of itself, and typically moves a centre by 0.1 eV, or by 0.3 for an early metal's d and 0.7 for a metal's p."}, "notes": ["Our DFT code projects the states on free atoms' orbitals, made orthogonal by Löwdin's method, and our own script averages over energy, so counts and shares are approximate.", "A shell's centre is the mean energy of the middle 80% of its filled states, over all its element's atoms, and its marks are the means around their 10% and 90% points. Its count includes its share of the bonds, so a formally empty shell has one too.", "In our tests against measurement (in arXiv:1505.05245 and arXiv:2007.11150), r²SCAN put the d states of Zn and Cd 1.6 to 3.2 eV too high.", "Energies are from the Fermi level, and states are counted down to −12 eV, or −17 for La 5d and Zn 3d. A shell may have gaps between its marks, so its centre is a mean and needn't be a level. Weight in a distant band can pull a mark far out, and the centre too.", "Densities of states are of both spins, and are converged to about 5%, except beside narrow peaks and in dips. Those at the Fermi level are averaged over about 0.1 eV, so beside a steep edge they take in its tail.", "The d shell of La is wide enough to take in part of the neighbours' states, so its weight in the filled states and at the Fermi level can be too high.", "The f shell of La is empty in the free atom, so its count is mixed in from other states, and its weight in the filled states and at the Fermi level depends much on the projection."], "caution": "Some of these results are doubtful; see the notes after them.", "structure": {"cell": {"a": 9.121, "c": 13.357}, "sites": [["La", "6c", 0, 0, 0.3416], ["Mg", "6c", 0, 0, 0.1031], ["Zn", "9d", 0.5, 0, 0.5], ["Zn", "18f", 0.2898, 0, 0], ["Zn", "18h", 0.1631, 0.8369, 0.4869]], "relaxed_in": "r²SCAN", "starting_structure": "a calculated one from the Alexandria database"}, "values": {"filled_shells": {"La 5d": {"electrons_per_atom": 3.4, "centre_eV": -1.95, "lower_mark_eV": -6.2, "upper_mark_eV": -0.3}, "La 4f": {"electrons_per_atom": 0.2, "centre_eV": -1.44, "lower_mark_eV": -5.7, "upper_mark_eV": -0.2}, "Zn 3d": {"electrons_per_atom": 10.0, "centre_eV": -7.59, "lower_mark_eV": -8.2, "upper_mark_eV": -7.1}}, "states_at_the_fermi_level_per_eV_per_atom": 0.23, "mean_states_per_eV_per_atom_in_ranges_from_the_fermi_level": {"−1.5 to 0 eV": 0.38, "−0.3 to 0 eV": 0.33, "0 to 0.3 eV": 0.21, "0 to 1.5 eV": 0.27}, "shares_at_the_fermi_level_percent": {"La 5d": 32, "La 4f": 4, "Zn 3d": 2, "the rest": 63}, "states_at_the_fermi_level_per_eV_per_atom_of_its_element": {"La 5d": 0.68, "La 4f": 0.08, "Zn 3d": 0.005}}, "ground_state": {"method": "r²SCAN", "program": "our DFT code", "energy_above_hull_meV_per_atom": 2, "magnetic_order": "none"}, "notes_on_the_results": {"notes": ["Within 1.5 eV of the Fermi level the density of states, per eV and atom and averaged over about 0.1 eV, is highest (0.47) at −1.10 eV. Within 1.5 eV of the Fermi level it is lowest (0.19) at +0.25 eV.", "The rest of the states lies in shells that aren't named, such as most elements' outer s, or in no orbital, as between the atoms. At the Fermi level it is so large that the named shells are a poor description. Most metals' empty p shells aren't projected on, so their neighbours' counts and shares take in part of that weight."]}, "run_times": {"this_property": ["Our DFT code, r²SCAN single point with density of states (19 atoms, 6×6×6 k-mesh, 10×10×10 k-mesh for the density of states): 39 s on 16 vCPUs (AMD EPYC)."]}}